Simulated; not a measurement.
{"formula": "Ca2TiPd3As4", "space_group": "P-4m2", "property": "orbital make-up of the electronic states", "method": {"name": "r²SCAN, with Löwdin's projections of the states", "program": "our DFT code", "known_error": "In our tests on 61 crystals, our DFT code and VASP agreed within 0.05 eV on a centre and 1 point on a share nine times in ten, but another choice of orbitals often changes a share by 10 to 60% of itself, and typically moves a centre by 0.1 eV, or by 0.3 for an early metal's d and 0.7 for a metal's p."}, "notes": ["Our DFT code projects the states on free atoms' orbitals, made orthogonal by Löwdin's method, and our own script averages over energy, so counts and shares are approximate.", "A shell's centre is the mean energy of the middle 80% of its filled states, over all its element's atoms, and its marks are the means around their 10% and 90% points. Its count includes its share of the bonds, so a formally empty shell has one too.", "Energies are from the Fermi level, and states are counted down to −12 eV, or −17 for Ti 3d, As 4s and As 4p. A shell may have gaps between its marks, so its centre is a mean and needn't be a level. Weight in a distant band can pull a mark far out, and the centre too.", "Densities of states are of both spins, and are converged to about 5%, except beside narrow peaks and in dips. Those at the Fermi level are averaged over about 0.1 eV, so beside a steep edge they take in its tail.", "The rest of the states lies in shells that aren't named, such as most elements' outer s, or in no orbital, as between the atoms. Most metals' empty p shells aren't projected on, so their neighbours' counts and shares take in part of that weight.", "The empty d shell of Ca is projected on for the shares, and not for the counts.", "The d shell of Ca is wide enough to take in part of the neighbours' states, so its weight at the Fermi level can be too high."], "caution": "The crystal's structure or ground state is in some doubt; see the notes after the results.", "structure": {"cell": {"a": 4.225, "c": 10.805}, "sites": [["Ca", "2g", 0, 0.5, 0.2639], ["Ti", "1a", 0, 0, 0], ["Pd", "1b", 0.5, 0.5, 0], ["Pd", "2g", 0, 0.5, 0.635], ["As", "1c", 0.5, 0.5, 0.5], ["As", "1d", 0, 0, 0.5], ["As", "2g", 0, 0.5, 0.8649]], "relaxed_in": "r²SCAN", "starting_structure": "a calculated one from the Alexandria database"}, "values": {"filled_shells": {"Ti 3d": {"electrons_per_atom": 2.9, "centre_eV": -2.06, "lower_mark_eV": -5.6, "upper_mark_eV": -0.3}, "Pd 4d": {"electrons_per_atom": 9.3, "centre_eV": -3.56, "lower_mark_eV": -5.3, "upper_mark_eV": -1.6}, "As 4s": {"electrons_per_atom": 1.7, "centre_eV": -11.55, "lower_mark_eV": -12.9, "upper_mark_eV": -5.4}, "As 4p": {"electrons_per_atom": 3.9, "centre_eV": -3.85, "lower_mark_eV": -6.0, "upper_mark_eV": -1.0}}, "states_at_the_fermi_level_per_eV_per_atom": 0.35, "mean_states_per_eV_per_atom_in_ranges_from_the_fermi_level": {"−1.5 to 0 eV": 0.46, "−0.3 to 0 eV": 0.22, "0 to 0.3 eV": 0.5, "0 to 1.5 eV": 0.5}, "shares_at_the_fermi_level_percent": {"Ti 3d": 42, "As 4p": 24, "Pd 4d": 15, "Ca 3d": 8, "As 4s": 4, "the rest": 8}, "states_at_the_fermi_level_per_eV_per_atom_of_its_element": {"Ca 3d": 0.15, "Ti 3d": 1.47, "Pd 4d": 0.17, "As 4s": 0.033, "As 4p": 0.21}}, "ground_state": {"method": "r²SCAN", "program": "our DFT code", "energy_above_hull_meV_per_atom": 70, "magnetic_order": "ferromagnetic", "kind_of_order_is_decided_in_this_method": false}, "notes_on_the_results": {"notes": ["Within 1.5 eV of the Fermi level the density of states, per eV and atom and averaged over about 0.1 eV, is highest (0.79) at the lower end of that range. Within 1.5 eV of the Fermi level it is lowest (0.18) at −0.20 eV.", "The remaining notes are on the crystal's structure and ground state.", "The magnetic order is undecided, since the lowest states are too close to rank with confidence. DFT often gives a metal weak moments that the real one lacks, so this one's may not be real."]}, "run_times": {"this_property": ["Our DFT code, r²SCAN single point with density of states, 2 runs (10 atoms, 324 k-points, 1,536-point k-mesh for the density of states, spin-polarised): 78 s each on 16 vCPUs (AMD EPYC).", "Of these, the runs added for the analysis of the shells (methods run: r²SCAN) used 21 vCPU-minutes.", "Of these, the runs added for the analysis of the Fermi level (methods run: r²SCAN) used 21 vCPU-minutes.", "A calculation may also rest on runs that weren't added for it."]}}